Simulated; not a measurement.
{"formula": "Ni3Cu", "space_group": "I4/mmm", "property": "relaxed structure and formation energy", "method": {"name": "r²SCAN", "program": "dft", "known_error": "On magnetic metals in our tests, it missed measured formation enthalpies by 0.08 eV per atom and volumes by 2% on average. Its competing phases and elements may have used one too. Put on one zero, their energies agreed within 0.13 meV per atom in nine of ten, but about one magnetic run in fifty ended in another state."}, "notes": ["A learned potential took the relaxation's first steps, and DFT finished it. No distortion of lower symmetry was looked for, except any that an order of spins or orbitals brings, so the crystal may be unstable against one.", "The hull is built from a list of measured and predicted phases of these elements, in the same method. Most of those were relaxed by a learned potential and then loosely by DFT, which in a few left the potential's cell as it was.", "In our tests the cohesive energies of 22 transition metals missed by 0.4 eV per atom on average, and a compound carries its elements' errors in proportion.", "The states at the Fermi level are averaged over about 0.1 eV.", "A label such as Ni1 counts that element's sites, in the structure's order.", "The formation energy is relative to ferromagnetic fcc Ni and fcc Cu.", "r²SCAN can give a metal moments that are too large, or that the real one lacks, and can choose the wrong order."], "caution": "Some of these results are doubtful; see the notes after them.", "values": {"formation_energy_eV_per_atom": 0.05, "energy_above_hull_meV_per_atom": 50, "cohesive_energy_eV_per_atom": 4.41, "band_gap_eV": 0.0, "states_at_fermi_level_per_eV_per_atom": 0.85, "unenhanced_sommerfeld_coefficient_mJ_per_K2_per_mol_of_atoms": 1.99, "density_g_per_cm3": 9.29, "volume_Å3_per_atom": 10.7, "magnetic_order": "ferromagnetic", "kind_of_order_is_decided_in_this_method": true, "net_moment_μB_per_formula_unit": 1.77, "dimensions_of_bonding": 3, "is_polar": false, "nearest_neighbours_Å": {"Ni–Cu": 2.47, "Ni–Ni": 2.47}, "neighbours": {"Ni1": "4 Cu at 2.47 Å and 8 Ni (4 at 2.47 and 4 at 2.48 Å) [cuboctahedron]", "Ni2": "8 Ni at 2.47 Å and 4 Cu at 2.47 Å [cuboctahedron]", "Ni3": "8 Ni (4 at 2.47 and 4 at 2.48 Å) and 4 Cu at 2.47 Å [cuboctahedron]", "Cu": "12 Ni at 2.47 Å [cuboctahedron]"}, "shortest_distances_of_other_pairs_Å": {"Cu–Cu": 3.49}, "lowest_mixture_of_other_formulas": [{"formula": "Ni", "share_of_atoms": 0.75}, {"formula": "Cu", "share_of_atoms": 0.25}], "energy_above_that_mixture_meV_per_atom": 50}, "structure": {"cell": {"a": 3.499, "c": 13.986}, "sites": [["Ni", "4c", 0, 0.5, 0], ["Ni", "4d", 0, 0.5, 0.25], ["Ni", "4e", 0, 0, 0.1255], ["Cu", "4e", 0, 0, 0.3751]], "relaxed_in": "r²SCAN", "before_relaxation": {"source": "a calculated one from the Alexandria database", "space_group": "I4/mmm", "cell": {"a": 3.543, "c": 14.138}, "sites": [["Ni", "4c", 0, 0.5, 0], ["Ni", "4d", 0, 0.5, 0.25], ["Ni", "4e", 0, 0, 0.1251], ["Cu", "4e", 0, 0, 0.375]]}}, "notes_on_the_results": {"notes": ["Another structure of this formula, one from Alexandria in space group R-3m, lies 24 meV per atom below the crystal. That structure has a formation energy of 0.026 eV per atom and 10.7 Å³ per atom, and is listed with 4 atoms in its primitive cell. On its own mesh of k-points, that structure's gap is zero in r²SCAN."]}, "run_times": {"relaxation_and_ground_state": ["The learned potential PET-OMat, first guess at the structure, which DFT may not use (8 atoms): 8 s on 4 vCPUs (Intel Xeon).", "r²SCAN single point, 4 runs (8 atoms): from 10 s (512 k-points, light settings) to 31 s (1,125 k-points, spin-polarised) on 4 vCPUs, summing to 80 s.", "r²SCAN relaxation (8 atoms, 512 k-points, spin-polarised, 5 steps): 12 s on 16 vCPUs (AMD EPYC).", "r²SCAN single point, 9 runs (8 atoms, spin-polarised): from 51 s to 6.2 min (both of those: 512 k-points, light settings) on 4 vCPUs, summing to 24 min.", "r²SCAN single point, 6 runs (16 atoms, 256 k-points, spin-polarised, light settings): 49 s to 7.6 min each on 16 vCPUs (AMD EPYC), summing to 14 min.", "r²SCAN relaxation (8 atoms, 1,125 k-points, spin-polarised, 5 steps): 2.9 min on 16 vCPUs (AMD EPYC).", "r²SCAN single point with band energies (8 atoms, 1,125 k-points, bands at 223 k-points, spin-polarised): 18 s on 16 vCPUs (AMD EPYC).", "Together these used 6.2 vCPU-hours."]}}